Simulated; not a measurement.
{"formula": "RbNa7Co2O6", "space_group": "C2/m", "property": "electronic permittivity and Born charges", "method": {"name": "HSE06 perturbation theory, with the ions held, on the structure from r²SCAN, in its magnetic order and averaged over that order's domains", "program": "dft", "known_error": "In our tests of HSE06 on 15 magnetic insulators, beside four in which it gave no value or didn't finish, the electronic permittivity was typically 6% from the measured one, and no crystal's mean error was much over 10%, except in two compounds of Eu, whose values were 20 and 51% too high."}, "notes": ["The indices and the reflectance, at normal incidence, hold well below the gap and above the vibrations, and the polarisability is by Clausius and Mossotti's relation. A single permittivity is a mean over directions, and the single index and the reflectance follow from the mean electronic permittivity. The principal indices are listed lowest first, and the birefringence is their spread.", "Tensors have x along a and y in the plane of a and b, and a Born tensor is that of the atom at its site's listed position, with a row for each direction of the field. An element's sites are numbered in the structure's order.", "The structure's stability wasn't tested in HSE06.", "The remaining notes are on the crystal's structure and ground state.", "r²SCAN can choose the wrong magnetic order, or give one to a crystal that really has none."], "caution": "Some of these results are doubtful; see the notes after them.", "structure": {"cell": {"a": 10.603, "b": 4.408, "c": 10.611, "beta": 91.56}, "sites": [["Rb", "2a", 0, 0, 0], ["Na", "2d", 0, 0.5, 0.5], ["Na", "4i", 0.1408, 0, 0.7193], ["Na", "4i", 0.2326, 0, 0.4056], ["Na", "4i", 0.2738, 0, 0.1066], ["Co", "4i", 0.4153, 0, 0.7626], ["O", "4i", 0.3095, 0, 0.8934], ["O", "4i", 0.3213, 0, 0.6062], ["O", "4i", 0.4181, 0, 0.2736]], "relaxed_in": "r²SCAN", "starting_structure": "a measured one from the Crystallography Open Database"}, "values": {"electronic_permittivity": 2.96, "refractive_index": 1.72, "principal_refractive_indices": [1.7, 1.707, 1.75], "birefringence": 0.05, "reflectance_below_the_gap": 0.07, "electronic_polarisability_Å3_per_formula_unit": 23.4, "electronic_permittivity_tensor": [[3.02, 0, -0.08], [0, 2.91, 0], [-0.08, 0, 2.93]], "born_charges_e": [{"site": "Rb", "mean": 1.2, "tensor": [[1.09, 0, 0.1], [0, 1.3, 0], [0.15, 0, 1.2]]}, {"site": "Na1", "mean": 0.96, "tensor": [[0.87, 0, -0.17], [0, 0.73, 0], [-0.06, 0, 1.29]]}, {"site": "Na2", "mean": 0.98, "tensor": [[1.1, 0, 0], [0, 1.03, 0], [0.01, 0, 0.82]]}, {"site": "Na3", "mean": 1.04, "tensor": [[0.99, 0, -0.06], [0, 1.02, 0], [0.04, 0, 1.1]]}, {"site": "Na4", "mean": 1.03, "tensor": [[1.05, 0, 0.07], [0, 1.04, 0], [-0.03, 0, 1.0]]}, {"site": "Co", "mean": 1.33, "tensor": [[2.84, 0, -0.66], [0, -0.7, 0], [-0.73, 0, 1.85]]}, {"site": "O1", "mean": -1.83, "tensor": [[-2.14, 0, 0.5], [0, -1.16, 0], [0.77, 0, -2.2]]}, {"site": "O2", "mean": -1.84, "tensor": [[-1.95, 0, -0.3], [0, -1.2, 0], [-0.33, 0, -2.39]]}, {"site": "O3", "mean": -1.78, "tensor": [[-2.87, 0, 0.48], [0, -1.05, 0], [0.23, 0, -1.43]]}]}, "ground_state": {"method": "r²SCAN", "program": "dft", "energy_above_hull_meV_per_atom": 0, "magnetic_order": "antiferromagnetic"}, "notes_on_the_results": {"notes": ["Where the gap without exact exchange is narrow or closed, as it is here, HSE06's electronic permittivity can be far off.", "The remaining notes are on the crystal's structure and ground state.", "Without a U, the gap in r²SCAN of a compound with moments on an open d shell can be several times too narrow."]}, "run_times": {"this_property": ["HSE06 single point (32 atoms, 24 k-points, spin-polarised): 19 min on 16 vCPUs (AMD EPYC).", "HSE06 DFPT permittivity and Born charges with their ground state (32 atoms, 24 k-points, spin-polarised): 2.1 h on 32 vCPUs (AMD EPYC).", "Together these used 74 vCPU-hours."]}}